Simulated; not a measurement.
{"formula": "Zr3CoAl3Ge2", "space_group": "P-62m", "property": "magnetic ground state among collinear orders", "method": {"name": "r²SCAN", "program": "dft", "known_error": "On metals of V to Ni other than oxides and halides in our tests, it told rightly whether a magnet has a net moment or is an antiferromagnet in 82 of 96, made strong magnets' net moments 14% too large on average, and gave moments to 13 of 22 that have no magnetic order. Its competing phases and elements may have used any of our builds. Put on one zero, their energies agreed within 0.13 meV per atom in nine of ten, but about one magnetic run in fifty ended in another state."}, "notes": ["The moments are spins alone, and a site's is that within a sphere whose radius is about 0.4 of its atom's shortest bond.", "Moments that are too large can reverse the polarisation's sign, as they do in iron.", "r²SCAN puts the magnetic metals Cr, Fe and Co too low in energy beside many of their compounds, so one that has been made can seem unstable, most of all where that element is among its competing phases.", "In our tests r²SCAN made most magnetic metals' net moments too large, a few by over half. A weak moment can be several times too large, and even a large one may not be real."], "caution": "Some of these results are doubtful; see the notes after them.", "values": {"magnetic_order": "ferromagnetic", "kind_of_order_is_decided_in_this_method": true, "net_moment_μB_per_formula_unit": 1.54, "magnetisation_T": 0.12, "site_moments_μB": {"Zr": 0.08, "Co": 1.02}, "spin_polarisation_at_fermi_level_percent": -10, "list_of_orders": [{"order": "parallel spins", "energy_meV_per_magnetic_atom": 0}, {"order": "spins opposed in 1/3 of the Co–Co pairs at 6.72 Å", "energy_meV_per_magnetic_atom": 8.5}, {"order": "spins opposed in 2/3 of the Co–Co pairs at 6.72 Å", "energy_meV_per_magnetic_atom": 18.8}, {"order": "no moments", "energy_meV_per_magnetic_atom": 130}]}, "structure": {"cell": {"a": 6.715, "c": 3.896}, "sites": [["Zr", "3f", 0.3899, 0, 0], ["Co", "1a", 0, 0, 0], ["Al", "3g", 0.766, 0, 0.5], ["Ge", "2d", "1/3", "2/3", 0.5]], "relaxed_in": "r²SCAN", "starting_structure": "a calculated one from the Alexandria database"}, "ground_state": {"method": "r²SCAN", "program": "dft", "energy_above_hull_meV_per_atom": 22}, "notes_on_the_results": {"notes": ["By their coarse meshes of k-points, the list's energies can be several meV off.", "The polarisation is averaged over about 0.1 eV, and is negative since it favours the minority spin.", "This is the lowest state found from six collinear starts. The list's distances and energies, per Co, are from rougher runs with fewer k-points, on the structure relaxed from parallel spins. With the full k-points, and relaxed only where that promised a gain, the best other state of short period (spins opposed in 2/3 of the pairs at 6.72 Å) lies 21 meV per Co higher. An order that turns over less often, as with two layers up and two down, or unevenly, as with one spin in four, lies closer to parallel spins, at +9.9 meV per Co with the full k-points, but isn't counted as the best other state."]}}